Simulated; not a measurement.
{"formula": "LaTaSi3", "space_group": "P6_3/mmc", "property": "plasma frequency and Fermi velocity", "method": {"name": "r²SCAN", "program": "The DFT code and BoltzTraP2 26.3.1", "known_error": "In our tests on 28 metals, its plasma frequencies missed the measured ones by 13% in the median and were mostly too high, most of all in the magnets Fe and FeSn, at 1.7 and 2.6 times the measured."}, "notes": ["BoltzTraP2 interpolated the bands from 243 irreducible k-points. The sums over the Fermi surface are at 300 K, without spin–orbit coupling. The plasma frequency is Drude's, unscreened. All electrons are taken to have one mean free path λ, which isn't calculated. Correlations that make electrons heavier are left out."], "structure": {"cell": {"a": 6.206, "c": 5.812}, "sites": [["La", "2c", "1/3", "2/3", 0.25], ["Ta", "2a", 0, 0, 0], ["Si", "6h", 0.7962, 0.5924, 0.25]], "relaxed_in": "r²SCAN", "starting_structure": "a calculated one from the Alexandria database"}, "values": {"plasma_frequency_eV": 3.23, "rms_fermi_velocity_1e5_m_per_s": 3.86, "resistivity_times_mean_free_path_1e-16_ohm_m2": 21.5, "lowest_plasma_frequency_eV": 2.89, "highest_plasma_frequency_eV": 3.82, "resistivity_times_mean_free_path_along_best_axis_1e-16_ohm_m2": 16.8, "resistivity_times_mean_free_path_along_worst_axis_1e-16_ohm_m2": 25.0}, "ground_state": {"method": "r²SCAN", "program": "dft", "energy_above_hull_meV_per_atom": 15, "magnetic_order": "none"}, "notes_on_the_results": {"notes": ["The plasma frequency is 2.89 eV in the ab plane and 3.82 along c, with a root mean square of 3.23. On their own k-mesh, these sums have 0.52 states per eV and atom at the Fermi level.", "The resistivity times λ is 25.0 × 10⁻¹⁶ Ω m² in the ab plane and 16.8 along c, with a harmonic mean of 21.5."]}, "run_times": {"this_property": ["r²SCAN single point with band energies (10 atoms, 7×7×7 k-mesh, bands at 50 k-points): 11 s on 4 vCPUs (AMD EPYC).", "r²SCAN single point with band energies, 4 runs (10 atoms, 7×7×7 k-mesh): from 8 s (bands at 112 k-points) to 17 s (bands at 320 k-points) on 16 vCPUs (AMD EPYC), summing to 46 s.", "BoltzTraP2, band interpolation and Boltzmann transport, 3 runs (10 atoms, 4 bands): from 3 s (112 irreducible k-points) to 5 s (243 irreducible k-points) on 4 vCPUs (AMD EPYC), summing to 13 s.", "Together these used 14 vCPU-minutes."]}}